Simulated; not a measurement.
{"formula": "CrFeIr2", "space_group": "Pmm2", "property": "magnetic moments under pressure", "method": {"name": "r²SCAN, from cells of slightly less and more volume with the shape and atoms relaxed, at 0 K", "program": "dft", "known_error": "In our tests of r²SCAN on three strongly magnetic metals, the net moment's fall with pressure was within 12% of the measured one in two of them, but three times too small in YFe₂, and in 29 crystals whose d ln m/d ln V was 1 or more, another meta-GGA found no magnetic order in half, and typically differed by a factor of two in the rest."}, "notes": ["The values leave out spin–orbit coupling.", "The remaining notes are on the crystal's structure and ground state.", "r²SCAN puts the magnetic metals Cr, Fe and Co too low in energy beside many of their compounds, so one that has been made can seem unstable, most of all where that element is among its competing phases.", "r²SCAN can give a metal moments that are too large, or that the real one lacks, and can choose the wrong order."], "structure": {"cell": {"a": 2.739, "b": 4.283, "c": 4.544}, "sites": [["Cr", "1a", 0, 0, 0], ["Fe", "1b", 0, 0.5, 0.3516], ["Ir", "1c", 0.5, 0, 0.4986], ["Ir", "1d", 0.5, 0.5, 0.8551]], "relaxed_in": "r²SCAN", "starting_structure": "a calculated one from the Open Quantum Materials Database"}, "values": {"log_moment_slope_with_log_volume": 1.4, "hydrostatic_bulk_modulus_GPa": 223}, "ground_state": {"method": "r²SCAN", "program": "dft", "energy_above_hull_meV_per_atom": 35, "magnetic_order": "antiferromagnetic"}, "notes_on_the_results": {"notes": ["With 2% less and more volume (steps of 0.02 in ln V), and the shape and atoms relaxed, in the same magnetic order, the pressure changes by +4.69 and −4.23 GPa, which is a bulk modulus of 223 GPa. Each 1% of volume changes a by 0.39%, b by 0.31% and c by 0.30%.", "The integral of the spin density's size, which is 1.57 μB per atom, changes by −2.89% when squeezed and by +2.72% when stretched, so d ln m/d ln V is 1.40."]}, "run_times": {"this_property": ["r²SCAN relaxation in a fixed cell, 8 runs (8 atoms, 864 k-points, spin-polarised): from 28 s (2 steps) to 54 s (4 steps) on 16 vCPUs (AMD EPYC), summing to 5.7 min."]}}